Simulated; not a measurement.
{"formula": "AgFeF5", "space_group": "C2/c", "property": "orbital make-up of the electronic states", "method": {"name": "r²SCAN+U (U = 2.5 eV on Fe), with Löwdin's projections of the states", "program": "our DFT code", "known_error": "In our tests on eleven compounds of Cr to Ni, VASP's U, which acts on other orbitals than our DFT code's, gave the d states 1 to 9 points more of the valence edge, in one made the lowest empty state another band's, and moved the d states' centre up by up to 0.4 eV and the anion's p down by up to 0.6 in the five where those were compared, while another choice of orbitals often changes a share by 10 to 60% of itself."}, "notes": ["Our DFT code projects the states on free atoms' orbitals, made orthogonal by Löwdin's method, and our own script averages over energy, so counts and shares are approximate.", "A shell's centre is the mean energy of the middle 80% of its filled states, over all its element's atoms, and its marks are the means around their 10% and 90% points. Its count includes its share of the bonds, so a formally empty shell has one too.", "What a shell has below the lowest energy that is counted, as in the 2s bands of N, O and F, is left out, so its count can be short.", "Energies are from the valence-band top, and states are counted down to −12 eV. A shell may have gaps between its marks, so its centre is a mean and needn't be a level. Weight in a distant band can pull a mark far out, and the centre too.", "The U lowers the filled states of the shell that it acts on and raises the empty ones, so these figures depend on its size.", "The shares of the highest filled and the lowest empty state are means over any states that are degenerate with them. Those within 0.3 eV can differ, since a flatter band nearby can outweigh that state.", "The rest of the states lies in shells that aren't named, such as most elements' outer s, or in no orbital, as between the atoms. Most metals' empty p shells aren't projected on, so their neighbours' counts and shares take in part of that weight.", "The remaining notes are on the crystal's structure and ground state.", "r²SCAN+U can choose the wrong magnetic order, or give one to a crystal that really has none."], "caution": "The crystal's structure or ground state is in some doubt; see the notes after the results.", "values": {"filled_shells": {"Ag 4d": {"electrons_per_atom": 9.3, "centre_eV": -1.98, "lower_mark_eV": -4.4, "upper_mark_eV": -0.6}, "Fe 3d": {"electrons_per_atom": 5.5, "centre_eV": -5.65, "lower_mark_eV": -7.0, "upper_mark_eV": -1.8}, "F 2p": {"electrons_per_atom": 5.7, "centre_eV": -2.86, "lower_mark_eV": -5.1, "upper_mark_eV": -1.0}}, "shares_within_0.3_eV_of_the_valence_band_top_percent": {"F 2p": 50, "Ag 4d": 44, "Fe 3d": 4, "the rest": 2}, "shares_within_0.3_eV_of_the_conduction_band_bottom_percent": {"Ag 4d": 60, "F 2p": 36, "Fe 3d": 2, "the rest": 3}, "shares_of_the_highest_filled_state_percent": {"F 2p": 51, "Ag 4d": 47, "the rest": 2}, "shares_of_the_lowest_empty_state_percent": {"Ag 4d": 64, "F 2p": 31, "the rest": 4}, "other_spins_edge_below_the_valence_band_top_eV": 0.19, "other_spins_edge_above_the_conduction_band_bottom_eV": 1.9, "top_and_bottom_have_opposite_spins": true}, "structure": {"cell": {"a": 6.214, "b": 8.904, "c": 7.396, "beta": 100.06}, "sites": [["Ag", "4e", 0, 0.3774, 0.25], ["Fe", "4a", 0, 0, 0], ["F", "4e", 0, 0.9284, 0.25], ["F", "8f", 0.0548, 0.2003, 0.436], ["F", "8f", 0.1877, 0.4685, 0.9343]], "relaxed_in": "r²SCAN+U (U = 2.5 eV on Fe)", "starting_structure": "a calculated one from the Alexandria database"}, "ground_state": {"method": "r²SCAN+U", "program": "our DFT code", "energy_above_hull_meV_per_atom": 73, "magnetic_order": "ferrimagnetic"}, "notes_on_the_results": {"notes": ["The remaining notes are on the crystal's structure and ground state.", "Another structure of this formula, one built by analogy with a form of AgCoF₅, in space group C2/c too but with its atoms arranged differently, lies 54 meV per atom below the crystal.", "The crystal has moments on Ag, which has no U, and in our tests on such compounds the gap in r²SCAN+U was typically a third of HSE06's."]}, "run_times": {"this_property": ["Our DFT code, r²SCAN+U single point with density of states (14 atoms, 100 k-points, 968-point k-mesh for the density of states, spin-polarised): 52 s on 16 vCPUs (AMD EPYC)."]}}